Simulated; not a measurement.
{"formula": "BaCd2F7", "space_group": "I4/mmm", "property": "orbital make-up of the electronic states", "method": {"name": "r²SCAN, with Löwdin's projections of the states", "program": "our DFT code", "known_error": "In our tests on 61 crystals, our DFT code and VASP agreed within 0.05 eV on a centre and 1 point on a share nine times in ten, but another choice of orbitals often changes a share by 10 to 60% of itself, and typically moves a centre by 0.1 eV, or by 0.3 for an early metal's d and 0.7 for a metal's p."}, "notes": ["Our DFT code projects the states on free atoms' orbitals, made orthogonal by Löwdin's method, and our own script averages over energy, so counts and shares are approximate.", "A shell's centre is the mean energy of the middle 80% of its filled states, over all its element's atoms, and its marks are the means around their 10% and 90% points. Its count includes its share of the bonds, so a formally empty shell has one too.", "What a shell has below the lowest energy that is counted, as in the 2s bands of N, O and F, is left out, so its count can be short.", "In our tests against measurement (in arXiv:1505.05245 and arXiv:2007.11150), r²SCAN put the d states of Zn and Cd 1.6 to 3.2 eV too high.", "Energies are from the Fermi level, and states are counted down to −12 eV, or −17 for Ba 5p and Cd 4d. A shell may have gaps between its marks, so its centre is a mean and needn't be a level. Weight in a distant band can pull a mark far out, and the centre too.", "Densities of states are of both spins, and are converged to about 5%, except beside narrow peaks and in dips. Those at the Fermi level are averaged over about 0.1 eV, so beside a steep edge they take in its tail.", "The rest of the states lies in shells that aren't named, such as most elements' outer s, or in no orbital, as between the atoms. Most metals' empty p shells aren't projected on, so their neighbours' counts and shares take in part of that weight.", "The empty d shell of Ba is projected on for the shares, and not for the counts.", "The d shell of Ba is wide enough to take in part of the neighbours' states, so its weight at the Fermi level can be too high.", "These states are calculated without spin–orbit coupling, which would split Ba 5p.", "The remaining notes are on the crystal's structure and ground state.", "r²SCAN can give a metal moments that are too large, or that the real one lacks, and can choose the wrong order."], "caution": "The crystal's structure or ground state is in some doubt; see the notes after the results.", "structure": {"cell": {"a": 3.877, "c": 18.218}, "sites": [["Ba", "2a", 0, 0, 0], ["Cd", "4e", 0, 0, 0.3252], ["F", "2b", 0, 0, 0.5], ["F", "4d", 0, 0.5, 0.25], ["F", "8g", 0, 0.5, 0.1073]], "relaxed_in": "r²SCAN", "starting_structure": "a calculated one from the Alexandria database"}, "values": {"filled_shells": {"Ba 5p": {"electrons_per_atom": 5.9, "centre_eV": -8.26, "lower_mark_eV": -8.6, "upper_mark_eV": -6.3}, "Cd 4d": {"electrons_per_atom": 9.9, "centre_eV": -4.78, "lower_mark_eV": -5.3, "upper_mark_eV": -2.7}, "F 2p": {"electrons_per_atom": 5.7, "centre_eV": -1.48, "lower_mark_eV": -3.6, "upper_mark_eV": -0.4}}, "states_at_the_fermi_level_per_eV_per_atom": 0.85, "mean_states_per_eV_per_atom_in_ranges_from_the_fermi_level": {"−1.5 to 0 eV": 1.57, "−0.3 to 0 eV": 0.88, "0 to 0.3 eV": 0.32, "0 to 1.5 eV": 0.065}, "shares_at_the_fermi_level_percent": {"F 2p": 92, "Cd 4d": 7, "the rest": 1}, "states_at_the_fermi_level_per_eV_per_atom_of_its_element": {"Ba 5d": 0.006, "Cd 4d": 0.31, "F 2p": 1.11}}, "ground_state": {"method": "r²SCAN", "program": "our DFT code", "energy_above_hull_meV_per_atom": 51, "magnetic_order": "ferromagnetic"}, "notes_on_the_results": {"notes": ["Within 1.5 eV of the Fermi level the density of states, per eV and atom and averaged over about 0.1 eV, is highest (2.37) at −0.50 eV. It stays above half of that from −1.78 to −0.28 eV, which reaches beyond those 1.5 eV. Within 1.5 eV of the Fermi level it is lowest (0.000) at the upper end of that range.", "The remaining notes are on the crystal's structure and ground state.", "The crystal's carriers and moments are those of holes in its anions' p bands. A functional without exact exchange spreads such holes too far, and so can a hybrid on the same symmetric structure. A real crystal would probably trap them, on single anions or in bonds between two, and not be a magnetic metal."]}, "run_times": {"this_property": ["Our DFT code, r²SCAN single point with density of states, 2 runs (10 atoms, 9×9×9 k-mesh, 17×17×17 k-mesh for the density of states, spin-polarised): 51 s to 1.8 min each on 16 vCPUs (Intel Xeon).", "Of these, the runs added for the analysis of the shells (methods run: r²SCAN) used 14 vCPU-minutes.", "Of these, the runs added for the analysis of the Fermi level (methods run: r²SCAN) used 28 vCPU-minutes.", "A calculation may also rest on runs that weren't added for it."]}}